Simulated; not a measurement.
{"formula": "C10H8F2O2", "space_group": "P-1", "property": "Bader charges", "method": {"name": "r²SCAN+rVV10, with Bader's analysis of the density", "program": "our DFT code", "known_error": "In our tests on over 100 crystals, our DFT code's and VASP's mean charges of an element differed by 0.01 e in the median, and by about 0.3 e at most, in perchlorates, where our DFT code's match a calculation with all the electrons."}, "notes": ["Sites are numbered by element in the order of the structure's list, and are given only where an element's atoms differ by 0.05 e or more.", "A Bader charge is not an oxidation state: in a salt it's usually smaller, and in an alloy it also counts how the atoms share the space.", "Our own script averages the atoms' charges, and gives any maximum of the density on a bond between two like atoms of a non-metal or metalloid to those atoms.", "The remaining notes are on the crystal's structure and ground state.", "In a crystal of molecules, the gap in r²SCAN+rVV10 was typically 35 to 45% narrower than by G₀W₀ in our tests."], "structure": {"cell": {"a": 5.961, "b": 6.273, "c": 10.493, "alpha": 93.58, "beta": 101.73, "gamma": 92.96}, "sites": [["C", "2i", 0.0369, 0.4262, 0.287], ["C", "2i", 0.0241, 0.2336, 0.1802], ["C", "2i", 0.0595, 0.9227, 0.7254], ["C", "2i", 0.0427, 0.7325, 0.621], ["C", "2i", 0.0862, 0.7522, 0.9577], ["C", "2i", 0.2131, 0.2236, 0.4352], ["C", "2i", 0.1975, 0.0334, 0.3308], ["C", "2i", 0.2939, 0.3826, 0.3429], ["C", "2i", 0.2791, 0.1918, 0.2368], ["C", "2i", 0.4372, 0.6902, 0.0961], ["H", "2i", 0.0282, 0.4183, 0.7335], ["H", "2i", 0.2003, 0.0435, 0.7544], ["H", "2i", 0.2594, 0.8766, 0.3504], ["H", "2i", 0.4331, 0.5054, 0.3706], ["H", "2i", 0.4078, 0.1635, 0.1786], ["H", "2i", 0.3812, 0.53, 0.1165], ["H", "2i", 0.3832, 0.3032, 0.9109], ["H", "2i", 0.4072, 0.8061, 0.1713], ["O", "2i", 0.0111, 0.2522, 0.9512], ["O", "2i", 0.3132, 0.7384, 0.9697], ["F", "2i", 0.2034, 0.6933, 0.5482], ["F", "2i", 0.3073, 0.2146, 0.5645]], "relaxed_in": "r²SCAN+rVV10", "starting_structure": "a measured one from the Crystallography Open Database"}, "values": {"mean_charges_e": {"C": 0.31, "H": 0.08, "O": -1.19, "F": -0.69}, "charges_of_unlike_sites_e": {"C1": -0.03, "C2": 0.01, "C3": -0.02, "C4": 0.61, "C5": 1.64, "C6": 0.6, "C7": -0.03, "C8": -0.03, "C9": -0.02, "C10": 0.41, "O1": -1.24, "O2": -1.15}, "mean_basin_volumes_Å3": {"C": 8.0, "H": 5.9, "O": 15.7, "F": 15.6}}, "ground_state": {"method": "r²SCAN+rVV10", "program": "our DFT code", "energy_above_hull_meV_per_atom": 505, "magnetic_order": "none"}, "notes_on_the_results": {"notes": ["The remaining notes are on the crystal's structure and ground state.", "Its volume ends 7% smaller than in the measured structure from which it began. The calculation leaves out thermal and zero-point expansion."]}, "run_times": {"this_property": ["Our DFT code, r²SCAN+rVV10 single point with Bader charges (44 atoms, 108 k-points): 21 s on 16 vCPUs (AMD EPYC)."]}}